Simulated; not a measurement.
{"formula": "Sr3GaAlGe2", "space_group": "Imm2", "property": "relaxed structure and formation energy", "method": {"name": "r²SCAN", "program": "dft", "known_error": "On alloys and other crystals with few anions or none in our tests, it missed measured formation enthalpies by 0.05 eV per atom and volumes by 1.5% on average. Its competing phases and elements may have used any of our builds. Put on one zero, their energies agreed within 0.13 meV per atom in nine of ten, but about one magnetic run in fifty ended in another state."}, "notes": ["A learned potential took the relaxation's first steps, and DFT finished it. No distortion of lower symmetry was looked for, except any that an order of spins or orbitals brings, so the crystal may be unstable against one.", "The hull is built from a list of measured and predicted phases of these elements, in the same method. Most of those were relaxed by a learned potential and then loosely by DFT, which in a few left the potential's cell as it was.", "The states at the Fermi level are averaged over about 0.1 eV.", "A label such as Sr1 counts that element's sites, in the structure's order.", "Our list of phases has no other structure of this formula, so none was compared."], "structure": {"cell": {"a": 4.222, "b": 4.835, "c": 19.098}, "sites": [["Sr", "2a", 0, 0, 0], ["Sr", "2a", 0, 0, 0.3667], ["Sr", "2b", 0, 0.5, 0.6798], ["Ga", "2b", 0, 0.5, 0.1176], ["Al", "2b", 0, 0.5, 0.2474], ["Ge", "2a", 0, 0, 0.5421], ["Ge", "2a", 0, 0, 0.8218]], "relaxed_in": "r²SCAN", "before_relaxation": {"source": "a calculated one from the Open Quantum Materials Database", "space_group": "Imm2", "cell": {"a": 4.242, "b": 4.833, "c": 19.246}, "sites": [["Sr", "2a", 0, 0, 0], ["Sr", "2a", 0, 0, 0.3666], ["Sr", "2b", 0, 0.5, 0.6807], ["Ga", "2b", 0, 0.5, 0.1178], ["Al", "2b", 0, 0.5, 0.2478], ["Ge", "2a", 0, 0, 0.5414], ["Ge", "2a", 0, 0, 0.8224]]}}, "values": {"formation_energy_eV_per_atom": -0.654, "energy_above_hull_meV_per_atom": 0, "cohesive_energy_eV_per_atom": 3.45, "band_gap_eV": 0.0, "states_at_fermi_level_per_eV_per_atom": 0.26, "unenhanced_sommerfeld_coefficient_mJ_per_K2_per_mol_of_atoms": 0.62, "density_g_per_cm3": 4.3, "volume_Å3_per_atom": 27.85, "magnetic_order": "none", "dimensions_of_bonding": 3, "is_polar": true, "nearest_neighbours_Å": {"Ga–Al": 2.48, "Al–Ge": 2.54, "Ga–Ge": 2.56, "Sr–Ga": 3.3, "Sr–Al": 3.32}, "neighbours": {"Sr1": "2 Ga at 3.30 Å, 5 Ge (4 at 3.31 and 1 at 3.40 Å) and 6 Sr (2 at 4.03 and 4 at 4.10 Å)", "Sr2": "2 Al at 3.32 Å, 5 Ge (4 at 3.32 and 1 at 3.35 Å) and 8 Sr (4 at 4.10, 2 at 4.15 and 2 at 4.22 Å)", "Sr3": "4 Ga at 3.42 Å, 4 Al at 3.46 Å, 4 Ge (2 at 3.57 and 2 at 3.63 Å) and 6 Sr (2 at 4.03, 2 at 4.15 and 2 at 4.22 Å)", "Ga": "1 Al at 2.48 Å, 2 Ge at 2.56 Å and 6 Sr (2 at 3.30 and 4 at 3.42 Å)", "Al": "1 Ga at 2.48 Å, 2 Ge at 2.54 Å and 6 Sr (2 at 3.32 and 4 at 3.46 Å)", "Ge1": "2 Ga at 2.56 Å (111° apart) and 7 Sr (4 at 3.31, 1 at 3.35 and 2 at 3.57 Å)", "Ge2": "2 Al at 2.54 Å (112° apart) and 7 Sr (4 at 3.32, 1 at 3.40 and 2 at 3.63 Å)"}, "lowest_mixture_of_other_formulas": [{"formula": "Sr3Al2Ge2", "space_group": "Immm", "share_of_atoms": 0.5, "formation_energy_eV_per_atom": -0.602, "structure_is_from": "the Materials Project"}, {"formula": "Sr3Ga2Ge2", "space_group": "Immm", "share_of_atoms": 0.5, "formation_energy_eV_per_atom": -0.697, "structure_is_by_analogy": true}], "energy_above_that_mixture_meV_per_atom": -4}, "notes_on_the_results": {"notes": ["The formation energy is relative to fcc Sr (ferromagnetic in r²SCAN, unlike the real metal; the moments lower that metal by about 8 meV per Sr atom), α-Ga, fcc Al and diamond Ge.", "No moments survive from a start with parallel spins.", "Its electrons could fill whole bands, but these overlap the next by at least 1.37 eV."]}, "run_times": {"relaxation_and_ground_state": ["The learned potential PET-MAD, first guess at the structure, which DFT may not use (7 atoms): 18 s on 4 vCPUs (AMD EPYC).", "r²SCAN single point, 4 runs (7 atoms): from 12 s (160 k-points, light settings) to 30 s (480 k-points) on 4 vCPUs (AMD EPYC), summing to 75 s.", "r²SCAN relaxation (7 atoms, 200 k-points, 5 steps): 10 s on 16 vCPUs (AMD EPYC).", "r²SCAN single point with band energies (7 atoms, 243 k-points, bands at 186 k-points): 10 s on 16 vCPUs (AMD EPYC).", "Together these used 12 vCPU-minutes."]}}